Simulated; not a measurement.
{"formula": "Ca6YSe8", "space_group": "Fm-3m", "property": "plasma frequency and Fermi velocity", "method": {"name": "r²SCAN+rVV10", "program": "The DFT code and BoltzTraP2 26.3.1", "known_error": "In our tests on 28 metals, its plasma frequencies missed the measured ones by 13% in the median and were mostly too high, most of all in the magnets Fe and FeSn, at 1.7 and 2.6 times the measured."}, "notes": ["BoltzTraP2 interpolated the bands from 29 irreducible k-points. The sums over the Fermi surface are at 300 K, without spin–orbit coupling. The plasma frequency is Drude's, unscreened. All electrons are taken to have one mean free path λ, which isn't calculated. Correlations that make electrons heavier are left out."], "structure": {"cell": {"a": 11.767}, "sites": [["Ca", "24d", 0, 0.25, 0.25], ["Y", "4a", 0, 0, 0], ["Se", "8c", 0.25, 0.25, 0.25], ["Se", "24e", 0.2429, 0, 0]], "relaxed_in": "r²SCAN+rVV10", "starting_structure": "a calculated one from the Alexandria database"}, "values": {"plasma_frequency_eV": 1.48, "rms_fermi_velocity_1e5_m_per_s": 2.15, "resistivity_times_mean_free_path_1e-16_ohm_m2": 51.6}, "ground_state": {"method": "r²SCAN+rVV10", "program": "dft", "energy_above_hull_meV_per_atom": 85, "magnetic_order": "none"}, "notes_on_the_results": {"notes": ["On their own k-mesh, these sums have 0.49 states per eV and atom at the Fermi level.", "The remaining notes are on the crystal's structure and ground state.", "The ground state's Fermi level lies about 0.3 eV below a gap of about 2.5 eV, with 1 hole between them for every 15 atoms."]}, "run_times": {"this_property": ["r²SCAN+rVV10 single point with band energies, 3 runs (15 atoms, 5×5×5 k-mesh): from 11 s (bands at 29 k-points) to 69 s (bands at 320 k-points) on 16 vCPUs (Intel Xeon), summing to 93 s.", "BoltzTraP2, band interpolation and Boltzmann transport, 2 runs (15 atoms, 4 bands): 2 s (16 irreducible k-points) and 2 s (29 irreducible k-points) on 4 vCPUs (AMD EPYC).", "Together these used 25 vCPU-minutes."]}}